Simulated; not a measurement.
{"formula": "RbKMnI4", "space_group": "P2_1/m", "property": "electric field gradients and quadrupole couplings", "method": {"name": "r²SCAN+U+rVV10 (U = 1.7 eV on Mn)", "program": "dft", "known_error": "In our tests on 74 crystals, none a known magnet or with a U, 83 quadrupole couplings lay typically 10% from the measured ones, but small ones can be far off, and in four salts with nearly degenerate d orbitals Fe's Mössbauer splittings were mostly 1.6 to 3 times too large."}, "notes": ["The gradients are for atoms at rest. Vzz is the tensor's principal value of largest size. A coupling is the size of eQVzz/h, for the isotope's tabulated quadrupole moment Q (Stone, IAEA, INDC(NDS)-0833, 2021). A site's number counts its element's sites in the structure's order.", "Spin–orbit coupling is left out, which can move the gradients at and beside I. In our tests it moved some heavy elements' by next to nothing, and Bi's in Bi₂Se₃ by over half.", "The gradients are those of the magnetic state, whose order, uneven filling of the orbitals or slight distortion can give a site a gradient or an asymmetry that the structure's symmetry forbids. Where it makes a site's atoms differ, the largest is given. An NQR line leaves out the hyperfine field of that order, which would split it.", "The remaining notes are on the crystal's structure and ground state.", "In our tests on five chlorides and bromides, the gap in r²SCAN with a U was up to 1.5 eV too narrow.", "With spin–orbit coupling a gap in r²SCAN+U+rVV10 is usually too narrow, so it needn't be nearer the real one than the gap without.", "r²SCAN+U+rVV10 can choose the wrong magnetic order, or give one to a crystal that really has none."], "caution": "The crystal's structure or ground state is in some doubt; see the notes after the results.", "structure": {"cell": {"a": 7.909, "b": 8.09, "c": 9.782, "beta": 107.98}, "sites": [["Rb", "2e", 0.2493, 0.25, 0.4373], ["K", "2e", 0.2719, 0.25, 0.9437], ["Mn", "2e", 0.7218, 0.25, 0.8082], ["I", "2e", 0.9169, 0.25, 0.0885], ["I", "2e", 0.9113, 0.25, 0.6207], ["I", "4f", 0.51, 0.0072, 0.2479]], "relaxed_in": "r²SCAN+U+rVV10 (U = 1.7 eV on Mn)", "starting_structure": "a calculated one from the Alexandria database"}, "values": {"sites": {"Rb": {"Vzz_1e21_V_per_m2": -1.32, "asymmetry": 0.19, "isotope": "87Rb", "quadrupole_coupling_size_MHz": 4.28, "highest_NQR_line_MHz": 2.15}, "K": {"Vzz_1e21_V_per_m2": 0.71, "asymmetry": 0.8, "isotope": "39K", "quadrupole_coupling_size_MHz": 1.03, "highest_NQR_line_MHz": 0.57}, "Mn": {"Vzz_1e21_V_per_m2": 0.88, "asymmetry": 0.2, "isotope": "55Mn", "quadrupole_coupling_size_MHz": 7.03, "highest_NQR_line_MHz": 2.09}, "I1": {"Vzz_1e21_V_per_m2": 22.9, "asymmetry": 0.02, "Vzz_axis": "towards a neighbouring Mn", "isotope": "127I", "quadrupole_coupling_size_MHz": 382, "highest_NQR_line_MHz": 114}, "I2": {"Vzz_1e21_V_per_m2": 22.4, "asymmetry": 0.08, "Vzz_axis": "towards a neighbouring Mn", "isotope": "127I", "quadrupole_coupling_size_MHz": 373, "highest_NQR_line_MHz": 112}, "I3": {"Vzz_1e21_V_per_m2": 16.3, "asymmetry": 0.1, "Vzz_axis": "towards a neighbouring Mn", "isotope": "127I", "quadrupole_coupling_size_MHz": 271, "highest_NQR_line_MHz": 81.2}}}, "ground_state": {"method": "r²SCAN+U+rVV10", "program": "dft", "energy_above_hull_meV_per_atom": 7, "magnetic_order": "antiferromagnetic"}, "notes_on_the_results": {"notes": ["By Löwdin's projections, I1's p orbital along the axis of Vzz holds 1.79 electrons, and the two across it 1.93 each on average; I2's p orbital along the axis of Vzz holds 1.79 electrons, and the two across it 1.93 each on average; I3's p orbital along the axis of Vzz holds 1.80 electrons, and the two across it 1.92 each on average. These counts move charge from anions to cations, so they compare only between sites with like neighbours, and to about 0.03 electron. In our tests an imbalance of under 0.2 electron followed the gradient poorly.", "The remaining notes are on the crystal's structure and ground state.", "The ground state's band edges weren't searched for again with spin–orbit coupling, so its gap with that may be too wide."]}, "run_times": {"this_property": ["r²SCAN+U+rVV10 single point with electric field gradients (28 atoms, 36 k-points, spin-polarised): 2.6 min on 16 vCPUs (Intel Xeon).", "r²SCAN+U+rVV10 single point (28 atoms, 36 k-points, spin-polarised): 2.8 min on 16 vCPUs (Intel Xeon).", "Together these used 87 vCPU-minutes."]}}